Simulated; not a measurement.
{"material": "amorphous SiO₂/largely crystalline HfO₂ with an oxide layer of 75% Pa and 25% In", "family": "dipole layers between amorphous silica and largely crystalline hafnia", "design": {"dopant": "In", "codopant": "Pa", "share": 75}, "added_cations_1e14_per_cm2": {"In": 1.81, "Pa": 5.44}, "method": "Learned potentials made this structure. NEP89 quenched the two films, and PET-MAD relaxed them, and then, with every mass set to 25 u, melted the middle of the stack at 5000 K, held it at 3200 K for 4.5 ps, cooled it to 1400 K in 9 ps and then to 100 K, and relaxed it. r²SCAN at 500 eV (PAW, Γ point, dipole correction) then relaxed it for up to 12 steps, towards 0.12 eV/Å. Atoms tagged 0 stayed where the potentials put them, and those tagged 2 moved as one body. The undoped stacks' and crystalline oxides' values were calculated beforehand in the DFT code, with the same PAW files. A threshold shift is the vacuum step of a blank, which is the same stack with a layer of HfO₂, less this stack's.", "check_against_measurements": "This method missed its check: for six elements, differences between mean shifts were 0.32 V off, where 0.25 was allowed and predicting no change gives 0.44. That supports a large change's direction, and not its size. The other quantities are unchecked. No measured shift was compared for In. No measured shift was compared for Pa.", "limits": "There is no silicon channel, gate metal or fixed charge, and the layer was put at the interface by hand. The potentials have no explicit long-range electrostatics. PET-MAD's energies favour large dipoles more than r²SCAN's do, so it probably exaggerates differences between layers. The slab's free faces can set its gap. The melt's height is fixed by an assumed volume for each oxide, which the added thickness mostly repeats.", "note": "This is one small glass. Its step scatters from glass to glass by 0.6 to 1.2 V, depending on the layer, so only the mean of many is a prediction. A state's shares are as the DFT code divides it among the atoms, and another division would give other shares.", "zero_of_the_shifts": "The blank only adds HfO₂ to HfO₂, which should shift nothing, yet its vacuum step lies 0.26 ± 0.05 V from that of the stack with no layer, for an unknown cause. So the zero of these shifts is unsure by about that much, and those from the blank were mostly more negative than the measured ones. This layer's mean shift is negative from the blank and positive from the stack with no layer, so the calculation doesn't show which way it moves a threshold.", "threshold_shift_of_all_cells_V": {"mean": -0.176, "standard_error": 0.06, "cells": 127, "mean_from_the_stack_with_no_layer": 0.085}, "r2SCAN": {"vacuum_step_hafnia_less_silica_eV": -1.232, "slab_gap_eV": 2.873, "highest_filled_state_shares": {"Si": 0.0, "O": 0.95, "Hf": 0.05, "Pa": 0.0, "In": 0.0}, "lowest_empty_state_shares": {"Si": 0.0, "O": 0.09, "Hf": 0.01, "Pa": 0.9, "In": 0.0}, "threshold_shift_V": -0.685, "largest_force_left_eV_per_angstrom": 0.104, "dopants": {"In": {"effective_coordination_number": 4.87, "oxygen_bond_angstrom": 2.115, "share_of_its_oxygens_on_Si": 0.4, "share_of_its_oxygens_on_Hf": 0.4}, "Pa": {"effective_coordination_number": 5.25, "oxygen_bond_angstrom": 2.194, "share_of_its_oxygens_on_Si": 0.19, "share_of_its_oxygens_on_Hf": 0.68}}, "Si_O_Si_bridges": 43, "oxygens_on_one_Si": 10, "O_O_bonds": 0}, "structure_from_the_learned_potentials": {"cell_angstrom": [10.5, 10.5, 29.0], "elements": "Si Si O O Si O Si O O O O O Si O O O Si O O O O Si O O Si O O O O O Si O O O O O O Si O O Si O O O Si O O O O O O Si O Si O O O Si O Si Si O Si Si Si Si Si O Si O Si O O O O Hf O Hf O O Hf O O Hf Hf Hf O Hf Hf O Hf O O O O O O O O Hf Hf O O O Hf Hf O Hf O O O O O Hf O O Hf Hf O O O Hf O O O O O Hf O O O Hf Hf O O O O Hf Hf Hf O O O O O O Pa O O O Pa O Pa O O Pa O O O O In O O Pa O O In O Pa O", "tags": "11101100101010010100111100111001100011101110011100100000011110100000011022212222111112112111122221212221221222112112221111211121112221221121212111111111111111111111111111", "positions_angstrom": [[9.911, 4.59, 11.219], [0.427, 5.713, 13.738], [9.148, 9.924, 9.771], [8.092, 8.083, 7.536], [0.21, 2.866, 8.868], [5.172, 7.981, 11.863], [3.524, 4.917, 7.561], [3.116, 3.634, 6.617], [3.459, 8.071, 9.808], [4.098, 6.416, 5.069], [4.272, 3.463, 11.513], [0.769, 2.7, 5.64], [10.379, 8.935, 10.16], [2.774, 8.664, 6.039], [2.64, 6.227, 7.202], [7.83, 1.711, 9.348], [5.498, 5.743, 5.702], [10.338, 1.679, 9.883], [1.29, 6.825, 5.114], [4.812, 10.078, 5.633], [6.172, 9.88, 10.393], [4.335, 4.706, 10.538], [0.172, 4.212, 9.808], [3.483, 0.071, 10.523], [6.309, 0.128, 5.828], [5.06, 5.32, 7.208], [9.518, 0.537, 20.239], [3.637, 5.964, 11.317], [3.51, 4.528, 9.127], [6.863, 2.955, 7.271], [2.055, 2.389, 6.596], [5.345, 1.662, 9.393], [9.786, 7.502, 9.725], [10.346, 6.828, 7.455], [1.585, 2.335, 8.155], [8.13, 5.674, 8.549], [0.012, 8.928, 11.763], [8.943, 0.953, 10.201], [5.057, 0.853, 12.217], [6.619, 6.899, 5.646], [8.641, 2.327, 12.866], [1.258, 9.423, 9.426], [7.114, 7.371, 10.25], [3.594, 10.123, 8.068], [2.75, 7.057, 5.808], [8.41, 5.177, 11.035], [5.903, 5.035, 10.114], [7.507, 8.776, 12.541], [6.418, 1.572, 5.068], [9.166, 7.465, 5.214], [8.678, 0.96, 11.842], [3.431, 10.082, 6.462], [10.021, 4.987, 5.703], [7.791, 7.989, 5.928], [2.642, 0.963, 6.098], [6.151, 4.342, 5.094], [6.517, 0.387, 7.413], [3.687, 7.561, 11.349], [0.3, 5.606, 12.121], [2.881, 9.533, 9.413], [5.06, 0.582, 10.61], [9.66, 3.036, 7.624], [7.322, 5.767, 10.001], [9.029, 7.041, 8.375], [10.364, 6.546, 5.844], [6.956, 3.012, 5.638], [6.589, 1.735, 8.298], [8.534, 3.008, 5.241], [9.867, 3.431, 6.049], [9.703, 3.245, 12.078], [6.562, 8.533, 11.241], [7.341, 9.453, 5.375], [6.004, 7.427, 23.925], [8.396, 9.176, 21.918], [3.196, 0.426, 23.873], [0.432, 6.368, 18.815], [5.675, 2.177, 22.114], [9.813, 0.423, 22.404], [6.003, 0.428, 23.926], [3.147, 9.178, 21.916], [7.729, 5.48, 19.896], [7.728, 9.247, 18.642], [2.179, 5.133, 18.465], [1.111, 9.604, 16.773], [3.02, 9.187, 19.765], [7.148, 9.176, 23.503], [4.842, 3.241, 17.468], [5.039, 2.144, 19.27], [4.562, 7.427, 22.399], [2.287, 7.8, 16.755], [2.323, 5.678, 16.152], [4.581, 8.646, 14.417], [1.332, 9.778, 18.897], [5.675, 5.676, 22.113], [3.146, 2.178, 21.916], [0.754, 0.424, 23.929], [3.146, 5.68, 21.917], [1.162, 1.324, 16.31], [8.444, 3.928, 23.878], [6.168, 8.96, 19.874], [1.9, 5.674, 23.504], [6.004, 3.928, 23.927], [0.424, 9.176, 22.116], [9.318, 2.462, 17.804], [7.149, 5.676, 23.504], [1.899, 2.175, 23.504], [6.999, 2.1, 16.094], [7.148, 2.176, 23.504], [0.754, 3.925, 23.932], [3.195, 3.927, 23.872], [2.14, 7.358, 19.587], [4.506, 7.636, 20.369], [8.396, 2.178, 21.919], [4.215, 8.472, 16.444], [6.849, 1.241, 18.867], [3.196, 7.427, 23.875], [9.812, 7.424, 22.404], [4.563, 3.928, 22.4], [7.21, 2.924, 13.059], [4.58, 8.888, 18.397], [10.313, 7.889, 17.586], [9.035, 6.475, 16.276], [0.424, 5.675, 22.117], [6.963, 3.58, 19.816], [0.361, 5.459, 16.809], [8.461, 9.597, 14.982], [0.423, 2.175, 22.119], [9.676, 9.315, 19.22], [4.346, 3.874, 20.218], [0.785, 9.178, 14.835], [0.756, 7.425, 23.929], [1.901, 9.174, 23.503], [9.812, 3.924, 22.405], [5.245, 4.27, 14.724], [8.445, 7.427, 23.878], [8.445, 0.425, 23.876], [4.712, 0.159, 20.322], [8.56, 2.36, 19.749], [4.563, 0.428, 22.401], [3.156, 1.864, 16.43], [5.674, 9.178, 22.113], [7.004, 7.302, 20.325], [8.396, 5.679, 21.919], [4.256, 6.239, 16.684], [2.707, 8.398, 12.334], [1.456, 0.496, 13.021], [7.623, 0.428, 16.863], [0.197, 4.18, 14.358], [9.801, 6.672, 14.425], [7.079, 6.816, 15.758], [3.213, 10.151, 13.499], [9.942, 7.504, 20.218], [9.955, 9.98, 13.486], [9.36, 1.69, 14.221], [3.954, 1.532, 14.553], [3.94, 5.762, 19.29], [3.573, 1.252, 18.283], [3.056, 10.134, 16.09], [6.061, 9.571, 16.284], [8.466, 4.536, 16.025], [6.729, 8.474, 14.455], [9.526, 4.072, 20.25], [2.294, 3.67, 16.132], [10.262, 3.12, 16.062], [1.898, 6.108, 14.288], [6.008, 5.587, 18.52], [5.176, 2.766, 13.203], [8.852, 5.909, 18.334], [6.121, 4.668, 16.42], [9.712, 10.302, 17.362]]}, "structure_after_r2SCAN": {"cell_angstrom": [10.5, 10.5, 29.0], "elements": "Si Si O O Si O Si O O O O O Si O O O Si O O O O Si O O Si O O O O O Si O O O O O O Si O O Si O O O Si O O O O O O Si O Si O O O Si O Si Si O Si Si Si Si Si O Si O Si O O O O Hf O Hf O O Hf O O Hf Hf Hf O Hf Hf O Hf O O O O O O O O Hf Hf O O O Hf Hf O Hf O O O O O Hf O O Hf Hf O O O Hf O O O O O Hf O O O Hf Hf O O O O Hf Hf Hf O O O O O O Pa O O O Pa O Pa O O Pa O O O O In O O Pa O O In O Pa O", "tags": "11101100101010010100111100111001100011101110011100100000011110100000011022212222111112112111122221212221221222112112221111211121112221221121212111111111111111111111111111", "positions_angstrom": [[9.946, 4.688, 11.14], [0.615, 5.845, 13.558], [9.165, 9.949, 9.753], [8.092, 8.083, 7.536], [0.221, 2.892, 8.851], [5.261, 7.921, 11.792], [3.524, 4.917, 7.561], [3.116, 3.634, 6.617], [3.493, 8.087, 9.788], [4.098, 6.416, 5.069], [4.246, 3.48, 11.48], [0.769, 2.7, 5.64], [10.399, 8.946, 10.118], [2.774, 8.664, 6.039], [2.64, 6.227, 7.202], [7.819, 1.716, 9.365], [5.498, 5.743, 5.702], [10.354, 1.712, 9.876], [1.29, 6.825, 5.114], [4.812, 10.078, 5.633], [6.127, 9.894, 10.299], [4.322, 4.742, 10.527], [0.175, 4.266, 9.736], [3.478, 0.091, 10.518], [6.309, 0.128, 5.828], [5.06, 5.32, 7.208], [9.78, 0.744, 19.974], [3.617, 5.99, 11.314], [3.5, 4.547, 9.127], [6.863, 2.955, 7.271], [2.055, 2.389, 6.596], [5.327, 1.703, 9.362], [9.8, 7.514, 9.713], [10.346, 6.828, 7.455], [1.585, 2.335, 8.155], [8.13, 5.674, 8.549], [0.076, 8.961, 11.712], [8.968, 0.979, 10.179], [5.099, 0.9, 12.166], [6.619, 6.899, 5.646], [8.722, 2.428, 12.823], [1.27, 9.43, 9.374], [7.143, 7.416, 10.136], [3.594, 10.123, 8.068], [2.75, 7.057, 5.808], [8.429, 5.261, 11.029], [5.896, 5.083, 10.141], [7.579, 8.878, 12.373], [6.418, 1.572, 5.068], [9.166, 7.465, 5.214], [8.759, 1.033, 11.834], [3.431, 10.082, 6.462], [10.021, 4.987, 5.703], [7.791, 7.989, 5.928], [2.642, 0.963, 6.098], [6.151, 4.342, 5.094], [6.517, 0.387, 7.413], [3.742, 7.582, 11.326], [0.398, 5.72, 11.956], [2.89, 9.539, 9.407], [5.05, 0.612, 10.563], [9.66, 3.036, 7.624], [7.317, 5.798, 9.981], [9.029, 7.041, 8.375], [10.364, 6.546, 5.844], [6.956, 3.012, 5.638], [6.589, 1.735, 8.298], [8.534, 3.008, 5.241], [9.867, 3.431, 6.049], [9.756, 3.354, 12.023], [6.587, 8.565, 11.13], [7.341, 9.453, 5.375], [6.265, 7.642, 23.654], [8.657, 9.39, 21.647], [3.457, 0.641, 23.601], [0.68, 6.552, 18.569], [5.936, 2.391, 21.843], [10.074, 0.638, 22.132], [6.264, 0.642, 23.654], [3.408, 9.392, 21.644], [7.937, 5.672, 19.64], [7.977, 9.48, 18.384], [2.39, 5.31, 18.262], [1.33, 9.73, 16.561], [3.3, 9.462, 19.497], [7.408, 9.39, 23.231], [4.975, 3.348, 17.271], [5.266, 2.33, 19.079], [4.823, 7.641, 22.127], [2.504, 7.921, 16.468], [2.566, 5.815, 15.956], [4.721, 8.828, 14.246], [1.559, 9.94, 18.654], [5.936, 5.89, 21.842], [3.407, 2.392, 21.645], [1.015, 0.638, 23.657], [3.407, 5.894, 21.645], [1.368, 1.451, 16.144], [8.705, 4.142, 23.606], [6.436, 9.18, 19.626], [2.16, 5.888, 23.232], [6.264, 4.142, 23.656], [0.685, 9.39, 21.844], [9.465, 2.571, 17.53], [7.41, 5.89, 23.232], [2.16, 2.389, 23.232], [7.078, 2.288, 15.95], [7.409, 2.39, 23.232], [1.015, 4.139, 23.66], [3.455, 4.141, 23.6], [2.44, 7.568, 19.277], [4.754, 7.857, 20.109], [8.657, 2.392, 21.648], [4.451, 8.604, 16.258], [7.074, 1.405, 18.631], [3.457, 7.642, 23.603], [10.072, 7.639, 22.132], [4.824, 4.142, 22.128], [7.274, 2.98, 12.999], [4.858, 9.103, 18.159], [10.55, 8.065, 17.329], [9.223, 6.65, 16.07], [0.685, 5.889, 21.845], [7.187, 3.746, 19.574], [0.575, 5.62, 16.588], [8.708, 9.644, 14.8], [0.684, 2.389, 21.847], [9.921, 9.513, 18.982], [4.582, 4.094, 19.966], [1.171, 9.416, 14.566], [1.016, 7.639, 23.657], [2.161, 9.388, 23.231], [10.072, 4.139, 22.133], [5.331, 4.428, 14.61], [8.706, 7.641, 23.607], [8.706, 0.64, 23.605], [4.998, 0.362, 20.077], [8.792, 2.545, 19.491], [4.824, 0.642, 22.129], [3.344, 2.01, 16.336], [5.935, 9.392, 21.841], [7.261, 7.513, 20.047], [8.657, 5.893, 21.647], [4.466, 6.362, 16.585], [2.82, 8.497, 12.296], [1.504, 0.647, 12.804], [7.864, 0.606, 16.624], [0.34, 4.329, 14.176], [10.041, 6.858, 14.246], [7.259, 6.94, 15.56], [3.27, 10.279, 13.401], [10.23, 7.718, 19.966], [10.149, 10.15, 13.359], [9.468, 1.833, 14.187], [4.004, 1.689, 14.419], [4.14, 5.988, 19.091], [3.711, 1.378, 18.209], [3.304, 10.286, 15.991], [6.31, 9.738, 16.04], [8.647, 4.704, 15.87], [6.888, 8.588, 14.277], [9.767, 4.262, 19.962], [2.384, 3.782, 16.0], [10.548, 3.292, 15.896], [2.111, 6.174, 14.081], [6.236, 5.708, 18.286], [5.242, 2.865, 13.136], [9.08, 6.136, 18.117], [6.373, 4.719, 16.246], [9.93, 10.465, 17.102]]}, "run_times": ["melt and quench of 2 cells with the learned potential PET-MAD, 64 runs (170 atoms): 4,447 to 6,312 s each on 4 vCPUs (AMD EPYC).", "r²SCAN relaxation, 128 runs (170 atoms): 335 to 3,341 s each on 16 vCPUs (AMD EPYC, Intel Xeon).", "HSE06 single point, 4 runs (170 atoms): 583 to 734 s each on 16 vCPUs (AMD EPYC)."]}